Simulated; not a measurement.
{"formula": "BaMg3TiN4", "space_group": "Cm", "property": "point defect", "of": {"defect": "Ti vacancy"}, "method": {"name": "HSE06 supercell at one k-point, with the atoms held where r²SCAN left them after a search in PBEsol, and corrected for its size", "program": "VASP 6.6.1, with our DFT code for the band gap and the permittivities, and pydefect 0.10.1 for the correction"}, "notes": ["Charges from +4 to −4 were calculated, in a supercell of 72 atoms whose images lie 11.0 Å apart. There, at one mean-value k-point, away from Γ, VASP relaxed 76 defect structures with PBEsol, and then, with r²SCAN, the best at each charge that the defect held. A relaxation stops, often at its first step in the second functional, once it is predicted to gain under 4 meV more in the first or 8 meV in the second, and that gain is counted. One that runs out of steps may have up to 50 meV left. The size correction (after Kumagai and Oba) uses a static permittivity of 14.8 to 17.2 by axis.", "At a charge of −2 or above, the vacancy's holes can bond the anions around it in many ways. So further starting structures brought those anions together, or moved one towards the empty site. The most promising new structures, if any, were also relaxed in r²SCAN, and count where it finds them clearly lower. A still lower one isn't ruled out.", "Each charge's spin was chosen at a k-point that splits degenerate levels, and in PBEsol unless another came close there, so a higher one may be the true one. Only the nearest neighbours are listed, so longer bonds may be left out.", "The remaining notes are on the crystal's structure and ground state.", "The gap in r²SCAN is typically 20 to 30% too narrow, by our tests."], "caution": "Some of these results are doubtful; see the notes after them.", "values": {"host_band_gap_eV": 3.33, "stable_charges": null, "transition_levels": [{"charges": "+4/+2", "above_valence_band_eV": null, "below_conduction_band_eV": null}, {"charges": "+2/+1", "above_valence_band_eV": 1.39, "below_conduction_band_eV": 1.94}, {"charges": "+1/0", "above_valence_band_eV": 1.54, "below_conduction_band_eV": 1.79}, {"charges": "0/-2", "above_valence_band_eV": 1.62, "below_conduction_band_eV": 1.71}, {"charges": "-2/-3", "above_valence_band_eV": 1.63, "below_conduction_band_eV": 1.7}, {"charges": "-3/-4", "above_valence_band_eV": null, "below_conduction_band_eV": null}]}, "structure": {"cell": {"a": 11.807, "b": 3.516, "c": 8.434, "beta": 134.28}, "sites": [["Ba", "2a", 0, 0, 0], ["Mg", "2a", 0.1848, 0, 0.5553], ["Mg", "2a", 0.3748, 0, 0.1948], ["Mg", "2a", 0.651, 0, 0.8303], ["Ti", "2a", 0.8204, 0, 0.4572], ["N", "2a", 0.2541, 0, 0.8546], ["N", "2a", 0.4044, 0, 0.6183], ["N", "2a", 0.62, 0, 0.3696], ["N", "2a", 0.7781, 0, 0.1967]], "relaxed_in": "r²SCAN", "starting_structure": "a calculated one, made by putting other elements into a structure from the Materials Project or the Crystallography Open Database and relaxing it with the learned potential PET-OMat"}, "ground_state": {"method": "r²SCAN", "program": "our DFT code", "energy_above_hull_meV_per_atom": 0, "magnetic_order": "none"}, "notes_on_the_results": {"notes": ["VASP then ran HSE06 on nine of the defect's structures and on the perfect cell, with the atoms held. Those are the states that were stable in r²SCAN or might become so, and the hybrid hasn't tested any other charge. The valence-band top is the perfect cell's highest level, moved by r²SCAN's step from its k-point to the true top, and the gap of 3.3 eV is HSE06's by our DFT code.", "The study in r²SCAN has these doubts. At a charge of +4, but for the move of the valence-band top to HSE06's, holes are bound hardly more deeply than in the perfect crystal, if at all, and may lie on the host. So that charge isn't counted. With the Fermi level at the conduction-band bottom, Mg on Ti's site and a distant vacancy of Mg together may cost less, so there this vacancy may turn into such a pair. Whether a charge more positive than +2 is stable isn't known, since that turns on an energy that this method can't give. The hybrid ran only on its structures, so a level beside a charge of +4 isn't settled here either.", "A hybrid can put a charge's structures and spins in another order than r²SCAN does, and tends to favour bonds between anions. So any other one that r²SCAN had relaxed was to be repeated too, if by r²SCAN's differences of energy it would come within 0.2 eV of being stable in HSE06, or within 0.8 eV where it has more such bonds than r²SCAN's choice. That added four runs, at a charge of +3, +1 and 0, but none of them changes the stable states.", "As the Fermi level rises through the gap, the defect's charge seems to go from +4 to +2, then +1, then 0, then −2, then −3, then −4. (+4/+2) isn't settled, and came out 0.46 eV above the valence-band top and 2.87 eV below the conduction-band bottom. It takes more than one electron at once (negative U), and there the charge +3 lies 0.25 eV higher. (+2/+1) lies 1.39 eV above the valence-band top and 1.94 eV below the conduction-band bottom. (+1/0) lies 1.54 eV above the valence-band top and 1.79 eV below the conduction-band bottom. (0/−2) lies 1.62 eV above the valence-band top and 1.71 eV below the conduction-band bottom. It takes more than one electron at once (negative U), and there the charge −1 lies 0.15 eV higher. (−2/−3) lies 1.63 eV above the valence-band top and 1.70 eV below the conduction-band bottom.", "At a charge of −4, its 4 nearest N (at first 1.88 to 2.01 Å away) move about 0.35 Å outwards. At a charge of −3, with one unpaired electron and 75% of the atoms' spin on one N, its 4 nearest N (at first 1.88 to 2.01 Å away) move about 0.35 Å outwards. At a charge of −2, with two unpaired electrons and 77% of the atoms' spin on two N, its 4 nearest N (at first 1.88 to 2.01 Å away) move about 0.35 Å outwards. At a charge of 0, one N atom nearby moves 2.1 Å, into the empty site, and then has 1 N at 1.19 Å. At a charge of +1, with one unpaired electron and 55% of the atoms' spin on two N, one N atom nearby moves 2.0 Å, into the empty site, and then has 1 N at 1.18 Å.", "At a charge of +1, HSE06 leaves a force of 1.6 eV/Å, net of any in the perfect cell, on an atom, so that state might gain up to some tenths of an eV by relaxing.", "The charge +1 is stable by only 0.08 eV, which is within this method's error, so it may not be stable at all. HSE06 often makes so wide a gap too narrow, by a few tenths of an eV or, in the widest, by over 2 eV, so levels may lie further from one edge or both than is given, and one just inside the true gap may be missed.", "Separate calculations, on this crystal or similar ones, suggest that, at a charge of −4, the vacancy may have a lower structure than this search found, in which an atom of another element has left its own site for the empty one. So the values that this is estimated to change most aren't given, and others may be off by some tenths of an eV. The other values and notes are for the structures that were found, which may persist behind a barrier that wasn't calculated."], "on_the_method": {"known_error": "This sort of defect wasn't checked systematically, but donors' levels deeper than 0.1 eV were 0.3 eV from measured ones on average, and anion vacancies' 0.5 eV."}}, "run_times": {"this_property": ["Our DFT code, r²SCAN single point (9 atoms, 81 k-points): 16 s on 4 vCPUs (Intel Xeon).", "Our DFT code, HSE06 single point with band energies (9 atoms, 81 k-points, bands at 8 k-points): 83 s on 16 vCPUs (AMD EPYC).", "Our DFT code, r²SCAN single point with band energies (9 atoms, 192 k-points, bands at 4 k-points): 18 s on 4 vCPUs (Intel Xeon).", "Our DFT code, r²SCAN DFPT Γ-point phonons, permittivity and Born charges with their ground state (9 atoms, 144 k-points, further k-points of its own for the field's response): 22 s on 16 vCPUs (AMD EPYC).", "pydefect, finite-size charge corrections, 88 runs: 1 to 4 s each on 4 vCPUs, summing to 3.5 min.", "Its runs, timed or not, include those on the perfect crystal, and the semilocal search for the defect's structures."]}}